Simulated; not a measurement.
{"formula": "Ca8Bi5Sb", "space_group": "I-4", "property": "Mössbauer parameters", "of": {"nucleus": "121Sb"}, "method": {"name": "r²SCAN+rVV10", "program": "dft", "known_error": "In our tests its isomer shifts missed 16 measured ones by 0.5 mm/s on average, and its quadrupole couplings missed 83 measured ones of various elements, three of them Sb's, by 10% in the median."}, "notes": ["The parameters are for atoms at rest. Velocities are for the γ ray of 37.13 keV. The coupling is eQVzz, for the ground level's tabulated quadrupole moment Q of −543 mb (Stone, IAEA, INDC(NDS)-0833, 2021).", "The isomer shift is against InSb, from the density at the nucleus by a straight line that is fitted to the measured shifts of 16 sites. In our tests that line put InSb itself at +0.47 mm/s, and not at zero. How well it ranks similar crystals hasn't been tested.", "Spin–orbit coupling is left out, which can move the gradients at and beside Bi and Sb. In our tests it moved some heavy elements' by next to nothing, and Bi's in Bi₂Se₃ by over half."], "caution": "The crystal's structure or ground state is in some doubt; see the notes after the results.", "structure": {"cell": {"a": 9.559, "c": 9.58}, "sites": [["Ca", "8g", 0.0733, 0.18, 0.302], ["Ca", "8g", 0.074, 0.3265, 0.9534], ["Bi", "2a", 0, 0, 0], ["Bi", "8g", 0.1238, 0.2509, 0.6277], ["Sb", "2c", 0, 0.5, 0.25]], "relaxed_in": "r²SCAN+rVV10", "starting_structure": "a calculated one from the Alexandria database"}, "values": {"sites": {"Sb": {"isomer_shift_mm_per_s": 1.18, "quadrupole_coupling_mm_per_s": -2.07, "Vzz_1e21_V_per_m2": 4.72, "asymmetry": 0, "Vzz_axis": "along c"}}}, "ground_state": {"method": "r²SCAN+rVV10", "program": "dft", "energy_above_hull_meV_per_atom": 5, "magnetic_order": "none"}, "notes_on_the_results": {"notes": ["By Löwdin's projections, Sb's valence shell holds 1.59 s and 4.19 p electrons, of which the p orbital along the axis of Vzz holds 1.38 electrons, and the two across it 1.41 each on average. These counts move charge from anions to cations, so they compare only between sites with like neighbours, and to about 0.03 electron. In our tests an imbalance of under 0.2 electron followed the gradient poorly. In a few test crystals an s electron was worth about −19 mm/s of shift, and a p electron +1.", "The remaining notes are on the crystal's structure and ground state.", "The ground state's Fermi level lies about 0.7 eV below a gap of about 1.3 eV, with 2 holes between them for every 14 atoms.", "Spin–orbit coupling takes the ground state's density of states at the Fermi level from 0.68 to 0.39 per eV per atom. So large a change may come from a sharp peak, and is then unreliable."]}, "run_times": {"this_property": ["r²SCAN+rVV10 single point with electric field gradients, 2 runs (14 atoms): 18 s (6×6×6 k-mesh) and 31 s (500 k-points) on 16 vCPUs (AMD EPYC).", "r²SCAN+rVV10 single point (14 atoms, 6×6×6 k-mesh): 32 s on 16 vCPUs (AMD EPYC).", "Together these used 22 vCPU-minutes."]}}